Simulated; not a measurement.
{"formula": "CrH", "space_group": "P6_3/mmc", "property": "the elastic constants, and the bulk, shear and Young's moduli", "method": {"name": "small strains, starting from the crystal as relaxed in SCAN", "program": "VASP 6.6.1", "run_in": "SCAN", "as_run": ["The moduli are worked out from a single magnetic domain's constants, which have less symmetry than the printed average.", "VASP strained the relaxed crystal, in SCAN."], "in_general": "The cell is strained slightly along each independent direction, its atoms are relaxed, and the elastic constants are read from the stresses, in the ground state's own method and magnetic order. The moduli are Hill's means for a dense polycrystal at 0 K. They say how a perfect crystal gives at first, and nothing of when it yields or breaks. Our DFT code, VASP or ABINIT gives the forces and stresses, and our own scripts fit the constants to them. Outside our DFT code they also relax the atoms, and they correct VASP's stress for its cutoff."}, "notes": ["VASP strained the relaxed crystal, in SCAN."], "values": {"bulk_modulus_in_GPa": 96, "shear_modulus_in_GPa": 100, "Young's_modulus_in_GPa": 222}, "structure": {"cell": {"a": 2.79, "c": 4.503}, "sites": [["Cr", "2c", "1/3", "2/3", 0.25], ["H", "2a", 0, 0, 0]], "relaxed_in": "SCAN", "starting_structure": "a calculated one from the Alexandria database"}, "notes_on_the_results": {"notes": ["Elastic constants in GPa (atoms relaxed under strains of about 2%, x along a and y in the plane of a and b, averaged over magnetic domains): C₁₁ = 229, C₁₂ = 13.8, C₁₃ = 42.6, C₃₃ = 212, C₄₄ = 119.", "A polycrystal, by Hill's mean: bulk modulus 96.1 GPa, shear modulus 99.7 GPa, Young's modulus 222 GPa, Poisson's ratio 0.11. The moduli are worked out from a single magnetic domain's constants, which have less symmetry than the printed average."]}, "run_times": {"this_calculation": ["The learned potential PET-OMat, finite-difference Hessian to precondition DFT's relaxation, 7 runs (8 atoms): 10 to 12 s each on 4 vCPUs (AMD EPYC), summing to 78 s.", "VASP, SCAN relaxation in a fixed cell for the elastic constants, 7 runs (8 atoms, 5,040 k-points, spin-polarised): from 43 min (3 steps) to 1.8 h (5 steps) on 32 vCPUs, summing to 8.4 h.", "Together these used 269 vCPU-hours."]}}